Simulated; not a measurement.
{"formula": "Pd(NH3)4Cl2·4NH3", "space_group": "P2_1/c", "property": "band gap", "method": {"name": "HSE06, without phonons or spin–orbit coupling, but for the values that name the coupling", "program": "dft", "known_error": "In our tests on crystals of molecules or rare-gas atoms, HSE06's gap was 2 to 4.6 eV narrower than our G₀W₀'s and 3.8 narrower than one measured band gap, though 0.3 above one edge of absorption."}, "notes": ["If this gap lies between the filled and the empty d levels of Pd, excitations within that shell can absorb light far below it.", "HSE06's band edges were sought on its k-mesh, at points where the ground state's bands lie at or near their edges, and where its own levels pointed to a narrower gap. So a place that symmetry doesn't fix is usually taken from those bands, and is only rough.", "Coordinates of k are in the reciprocal axes of the conventional cell."], "values": {"band_gap_eV": 5.29, "gap_type": "indirect, but nearly direct", "valence_top_at": "Γ", "conduction_bottom_at": "near k = (0.38, 0, −0.37)", "least_direct_gap_eV": 5.3, "least_direct_gap_at": "Γ", "band_gap_with_spin_orbit_eV": 5.24}, "structure": {"cell": {"a": 7.618, "b": 10.022, "c": 10.541, "beta": 127}, "sites": [["Pd", "2a", 0, 0, 0], ["N", "4e", 0.1, 0.1629, 0.9402], ["N", "4e", 0.1813, 0.5769, 0.9589], ["N", "4e", 0.2612, 0.0209, 0.2343], ["N", "4e", 0.2895, 0.6795, 0.3062], ["H", "4e", 0.0229, 0.6088, 0.8977], ["H", "4e", 0.0321, 0.7181, 0.6516], ["H", "4e", 0.1924, 0.2254, 0.0355], ["H", "4e", 0.1945, 0.1363, 0.9053], ["H", "4e", 0.2036, 0.5042, 0.0346], ["H", "4e", 0.233, 0.517, 0.8123], ["H", "4e", 0.2779, 0.6549, 0.0273], ["H", "4e", 0.29, 0.5815, 0.281], ["H", "4e", 0.3047, 0.119, 0.2625], ["H", "4e", 0.3568, 0.6814, 0.4239], ["H", "4e", 0.3905, 0.5292, 0.7506], ["H", "4e", 0.3998, 0.7253, 0.2959], ["Cl", "4e", 0.38, 0.343, 0.2768]], "relaxed_in": "r²SCAN+rVV10", "starting_structure": "a measured one from the Crystallography Open Database"}, "ground_state": {"method": "r²SCAN+rVV10", "program": "dft", "energy_above_hull_meV_per_atom": 0, "band_gap_eV": 3.73, "magnetic_order": "none"}, "notes_on_the_results": {"notes": ["The gap with spin–orbit coupling is HSE06's, less the 0.05 eV that the coupling takes from the gap in r²SCAN on this structure."]}, "run_times": {"this_property": ["HSE06 single point with band energies (70 atoms, 8 k-points, bands at 5 k-points): 18 s on 16 vCPUs (AMD EPYC).", "r²SCAN single point, 2 runs (70 atoms): 8 s (16 k-points) and 21 s (60 k-points) on 16 vCPUs (Intel Xeon).", "r²SCAN single point with band energies, 2 runs (70 atoms, 16 k-points): 11 s (bands at 16 k-points) and 19 s (bands at 69 k-points) on 16 vCPUs (AMD EPYC).", "r²SCAN+SOC single point with band energies (70 atoms, 16 k-points, with a search for the band edges over many further k-points): 43 s on 16 vCPUs (Intel Xeon).", "Together these used 32 vCPU-minutes.", "Of these, the runs added for a study of the band edges with spin–orbit coupling (methods run: r²SCAN, r²SCAN+SOC) used 27 vCPU-minutes.", "A calculation may also rest on runs that weren't added for it."]}}